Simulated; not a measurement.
{"formula": "PdTeCl2", "space_group": "P-1", "property": "effective masses", "method": {"name": "r²SCAN+rVV10 without spin–orbit coupling or phonons, as the bare bands' conductivity masses, averaged over each edge's carriers at 300 K", "program": "The DFT code and BoltzTraP2 26.3.1", "known_error": "In our tests against HSE06 with spin–orbit coupling, r²SCAN's mean masses were 8% off for the electrons of 12 semiconductors and 13% off for the holes of nine, which were mostly too light."}, "notes": ["A carrier's mass is the harmonic mean over directions.", "The distance to the next band is the least at one k-point, among the states within 0.1 eV of the edge.", "Spin–orbit coupling on its heavy atoms can change the masses markedly.", "Coordinates of k are in the reciprocal axes of the conventional cell.", "The remaining notes are on the crystal's structure and ground state.", "In our tests on compounds of Rh, Ir, Pd, Pt or Au with oxygen or a halogen, the gap in r²SCAN+rVV10 was typically 30 to 50% narrower than HSE06's, which may itself be too wide."], "caution": "Some of these results are doubtful; see the notes after them.", "structure": {"cell": {"a": 3.99, "b": 6.665, "c": 7.781, "alpha": 70.73, "beta": 84.05, "gamma": 85.05}, "sites": [["Pd", "2i", 0.23, 0.2607, 0.4913], ["Te", "2i", 0.3202, 0.9922, 0.3168], ["Cl", "2i", 0.1799, 0.482, 0.69], ["Cl", "2i", 0.3085, 0.7907, 0.9375]], "relaxed_in": "r²SCAN+rVV10", "starting_structure": "a calculated one, made by putting other elements into a structure from the Materials Project or the Crystallography Open Database and relaxing it with the learned potential PET-OMat"}, "values": {"electron_mass_mₑ": 0.7, "electron_masses_by_direction_mₑ": {"at 20° from [1−10]": 0.39, "at 16° from [111]": 0.85, "at 18° from [11−1]": 1.7}, "electron_mass_within_layers_mₑ": 0.61, "electron_density_of_states_mass_mₑ": 1.2, "effective_density_of_conduction_states_at_300_K_per_cm3": 3.3e+19, "conduction_bottom_at": "near k = (0.19, −0.27, 0.22)", "distance_to_the_next_conduction_band_eV": 0.62, "hole_mass_mₑ": 1.8, "hole_masses_by_direction_mₑ": {"at 23° from [11−1]": 0.87, "at 10° from [111]": 3.0, "at 19° from [1−10]": 5.8}, "hole_mass_within_layers_mₑ": 2.1, "hole_density_of_states_mass_mₑ": 3.9, "effective_density_of_valence_states_at_300_K_per_cm3": 1.9e+20, "valence_top_at": "near k = (0.07, 0.07, 0.22)", "distance_to_the_next_valence_band_eV": 0.05}, "ground_state": {"method": "r²SCAN+rVV10", "program": "dft", "energy_above_hull_meV_per_atom": 4, "magnetic_order": "none"}, "notes_on_the_results": {"notes": ["HSE06 puts the valence top at Γ, so the holes' masses may differ from these.", "The remaining notes are on the crystal's structure and ground state.", "Learned potentials relaxed some other structures of this formula and put them higher, and DFT didn't calculate them, so one may still be lower."]}, "run_times": {"this_property": ["r²SCAN+rVV10 single point with band energies, 5 runs (8 atoms, 54 k-points): from 8 s (bands at 164 k-points) to 9 s (bands at 320 k-points) on 16 vCPUs (Intel Xeon), summing to 42 s.", "r²SCAN+rVV10 single point with band energies (8 atoms, 54 k-points, bands at 2 k-points): 9 s on 4 vCPUs (Intel Xeon).", "BoltzTraP2, band interpolation and Boltzmann transport (8 atoms, 4 bands, 664 irreducible k-points): 16 s on 4 vCPUs (AMD EPYC).", "Together these used 13 vCPU-minutes."]}}